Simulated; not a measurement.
{"film": "amorphous InGaZnO₄ (cooled at 270 K/ps)", "defect": "an oxygen vacancy", "method": "Plane-wave PAW DFT in VASP 6.6.1, with the potentials In_d, Ga_d_GW, Zn, O and H, at 450 eV, in a periodic amorphous cell of about 72 metal atoms, made self-consistent at the one k-point (¼, ¼, ¼). Each run begins with a rough one in PBEsol, which in a charged cell gives a BRMIX warning, as it starts from neutral atoms. Every run is a single point at a structure that r²SCAN relaxed in our DFT code, in a cell that a learned potential had quenched. A defect's structure is a minimum from a search about one site. It needn't be the lowest there, nor its charge the stable one. The cell has one defect for about 100 O, and a uniform background cancels any charge. Its O are matched to the perfect film's by the least movement, which also names any vacant site, and a distance from the defect is from the nearest of that site and its H. The O K edge is the absorption of X-rays by one O's 1s electron, in the dipole approximation, as the mean of three polarisations. The cell is made self-consistent, without spin, with a whole 1s electron or half of one taken from that O and from the cell, in the meta-GGA r²SCAN or LAK. With that density held, the empty levels are found at four special k-points. A line's energy is its level, plus the cost in total energy of the whole hole in the same functional, plus one constant for each method, which puts crystalline ZnO's highest peak at 537.6 eV, the median of seven published spectra, which span 1.1 eV. Lines are Gaussians, 1 eV wide at half height, and there are no vibrations or excitations of a second electron. Everything is for 528 to 548 eV. The edge is where the cross-section first reaches 0.25 Mb, the mean energy is weighted by it, and a peak is a maximum that stands out by 3% of the highest. An initial-state shift is the depth of r²SCAN's 1s level with no hole, less the mean in the perfect cell. For that, the levels of the half of the atoms that lie furthest from the defect are aligned with the perfect cell's. The O is the hydroxyl's, or at a vacancy the one within 4 Å whose level the vacancy changes most, up or down. It's compared with the O at the same site of the perfect film. A film's spectrum would be the mean over all its O. The initial-state shifts aren't corrected for the charged defect's periodic images or background. In, Ga and Zn count as bonded to O within 2.65, 2.35 and 2.5 Å, and to H within 2.45, 2.2 and 2.25, and H to O within 1.3.", "film's_making": "The film is modelled by 8 cubic, periodic and stoichiometric cells of 168 atoms, with no surface and no hydrogen of their own. A learned potential cooled each from a melt, at 270 K/ps from 1,900 to 700 K, at no pressure. r²SCAN relaxed the cells to zero pressure, though a cube keeps a shear stress of about 1 GPa, and aged them: it put a vacancy (neutral, and +2) or a proton at each O, or a hydride beside each metal atom, relaxed, undid that and relaxed again, and kept any form that was over 0.04 eV lower with no O–O or metal–metal bond. A wider search can still find lower ones. A sputtered or ALD film isn't made so, and its structure may differ.", "known_errors": "At three sites in r²SCAN with a whole hole, a 3×3×3 mesh in place of the four k-points changed the cross-section by 1% on average, and moved the edge and peaks by at most 0.1 eV, though a faint peak can come or go. No larger cell was tried, and no second code has repeated a spectrum.", "lab_check": "Six measured peaks of crystalline β-Ga₂O₃, In₂O₃ and Mg(OH)₂ were compared with our nearest ones. On the scale that we had fixed beforehand, from the highest peaks of ZnO and MgO, r²SCAN's with a whole hole were 1.0 eV off on average, or 30% of the peaks' spacing, which misses our bar of 15%. That matched different peaks of MgO, so after seeing the spectra we set the scale here on ZnO alone. On it the miss is 0.5 eV (15%) with a whole hole in either functional, which is no fresh test. Half a hole does as well on the oxides, but gives no separate first peak in the hydroxide. The heights weren't checked, and we found no measured spectrum of a film like these or of a defect.", "series": "O K edges: oxygen vacancies in amorphous InGaZnO₄ (cooled at 270 K/ps)", "cell": {"name": "cell 4, site 79", "atoms_with_no_defect": "In24 Ga24 Zn24 O96", "side_Å": 12.87, "film's_density_g/cm³": 5.75}, "charge": "+2", "metals_about_the_vacant_site_in_the_perfect_film": "InGaZn2", "atoms_within_4_Å_of_the_defect_or_described_below,_by_their_numbers_in_this_cell,_xyz_in_Å": "the vacant site: 0.00 0.00 0.00; O 113: -0.40 2.04 -0.36; In 13: 0.85 1.16 -1.69; Ga 26: 1.05 -1.54 1.55; Zn 58: -1.90 1.42 0.56; Zn 61: -1.77 -0.88 -1.46; O 106: 1.36 -0.06 2.48; O 139: -0.94 0.32 -2.67; O 165: -0.58 -2.30 1.66; O 121: 1.53 -0.66 -2.57; O 81: -3.05 0.20 -0.32; O 73: 1.99 -2.45 0.32; O 87: -1.65 -2.67 -0.94; O 161: -1.51 1.77 2.40; In 12: 0.48 1.97 2.93; O 148: 2.61 2.31 -0.97; O 98: 3.75 -0.41 -0.61; Zn 52: 0.11 3.85 0.13; O 122: 1.46 3.21 1.56; Zn 67: -0.90 -3.81 0.40; In 4: 2.83 -2.07 -1.78; Ga 27: -2.02 -1.98 2.79", "O": "atom 106", "is": "the most changed O within 4 Å", "neighbours_(and_how_many_O_each_metal_has)": "Ga at 1.78 Å (3 O), Ga at 1.90 Å (4 O), In at 2.26 Å (5 O)", "from_the_defect_Å": 2.83, "in_the_perfect_film": "Ga at 1.84 Å (4 O), Ga at 1.86 Å (4 O), In at 2.18 Å (5 O)", "moved_from_there_Å": 0.11, "initial-state_shift_in_r²SCAN_eV": 1.04, "of_which_the_change_from_the_perfect_film_eV": 0.64, "absorption_in_the_perfect_film": {"cross-section_in_Mb_at_every_0.5_eV_from_528_eV": {"r²SCAN, whole hole": "0.00 0.00 0.00 0.00 0.00 0.00 0.00 0.02 0.08 0.25 0.56 0.88 0.99 0.89 0.87 0.99 1.09 1.07 0.98 0.91 0.78 0.64 0.56 0.51 0.48 0.48 0.47 0.44 0.40 0.40 0.37 0.31 0.27 0.26 0.27 0.28 0.30 0.34 0.36 0.37 0.39", "r²SCAN, half a hole": "0.00 0.00 0.00 0.00 0.00 0.00 0.02 0.05 0.12 0.24 0.41 0.67 0.76 0.77 0.93 1.08 1.11 1.09 1.20 1.20 1.07 0.91 0.79 0.70 0.65 0.66 0.64 0.58 0.56 0.54 0.45 0.38 0.34 0.31 0.31 0.33 0.37 0.39 0.39 0.41 0.44", "LAK, whole hole": "0.00 0.00 0.00 0.00 0.00 0.00 0.00 0.02 0.09 0.29 0.61 0.89 0.98 0.91 0.93 1.05 1.08 1.00 0.92 0.85 0.70 0.57 0.51 0.47 0.45 0.44 0.44 0.42 0.39 0.38 0.37 0.32 0.28 0.26 0.27 0.28 0.31 0.35 0.36 0.36 0.39"}, "peaks_in_eV_(and_Mb)": {"r²SCAN, whole hole": "533.9 (0.99), 536.2 (1.10)", "r²SCAN, half a hole": "537.2 (1.23)", "LAK, whole hole": "533.9 (0.98), 535.9 (1.09)"}, "edge_eV": {"r²SCAN, whole hole": 532.5, "r²SCAN, half a hole": 532.54, "LAK, whole hole": 532.43}, "mean_energy_eV": {"r²SCAN, whole hole": 538.5, "r²SCAN, half a hole": 538.89, "LAK, whole hole": 538.44}}, "absorption_with_the_defect": {"cross-section_in_Mb_at_every_0.5_eV_from_528_eV": {"r²SCAN, whole hole": "0.00 0.00 0.00 0.00 0.00 0.01 0.10 0.34 0.38 0.42 0.75 0.90 0.77 0.71 0.74 0.79 0.82 0.90 0.99 0.98 0.91 0.69 0.48 0.42 0.44 0.45 0.41 0.39 0.39 0.39 0.38 0.36 0.34 0.31 0.28 0.28 0.31 0.35 0.36 0.37 0.40", "r²SCAN, half a hole": "0.00 0.00 0.00 0.00 0.00 0.01 0.06 0.20 0.33 0.49 0.71 0.85 0.80 0.70 0.75 0.85 0.84 0.93 1.11 1.32 1.26 0.92 0.68 0.61 0.59 0.56 0.54 0.53 0.50 0.50 0.50 0.45 0.40 0.34 0.31 0.33 0.37 0.39 0.39 0.40 0.44", "LAK, whole hole": "0.00 0.00 0.00 0.00 0.00 0.02 0.18 0.39 0.32 0.48 0.79 0.81 0.70 0.70 0.74 0.82 0.87 0.95 0.99 0.93 0.82 0.59 0.42 0.38 0.41 0.42 0.39 0.37 0.37 0.37 0.37 0.37 0.34 0.30 0.27 0.28 0.31 0.36 0.37 0.38 0.41"}, "peaks_in_eV_(and_Mb)": {"r²SCAN, whole hole": "531.8 (0.40), 533.4 (0.91), 537.1 (1.00), 540.4 (0.45)", "r²SCAN, half a hole": "533.6 (0.86), 537.7 (1.35)", "LAK, whole hole": "531.6 (0.39), 533.2 (0.84), 536.9 (0.99), 540.3 (0.43)"}, "edge_eV": {"r²SCAN, whole hole": 531.32, "r²SCAN, half a hole": 531.69, "LAK, whole hole": 531.13}, "mean_energy_eV": {"r²SCAN, whole hole": 538.34, "r²SCAN, half a hole": 538.66, "LAK, whole hole": 538.29}}, "change_from_the_perfect_film_eV": {"edge": {"r²SCAN, whole hole": -1.18, "r²SCAN, half a hole": -0.85, "LAK, whole hole": -1.3}, "mean energy": {"r²SCAN, whole hole": -0.16, "r²SCAN, half a hole": -0.23, "LAK, whole hole": -0.15}}, "run_times": ["r²SCAN ground state, with core levels and field gradients, in VASP, 2 runs (167 to 168 atoms): 773 to 1,101 s each on 16 vCPUs (Intel Xeon).", "r²SCAN single point with a core hole, and its absorption at that density, in VASP, 2 runs (167 to 168 atoms): 1,482 to 2,345 s each on 16 vCPUs (AMD EPYC).", "r²SCAN single point with half a core hole, and its absorption at that density, in VASP, 2 runs (167 to 168 atoms): 2,355 to 2,478 s each on 16 vCPUs (AMD EPYC).", "LAK single point with a core hole, and its absorption at that density, in VASP, 2 runs (167 to 168 atoms): 1,593 to 2,301 s each on 16 vCPUs (AMD EPYC).", "LAK ground state, with core levels and field gradients, in VASP, 2 runs (167 to 168 atoms): 653 to 658 s each on 16 vCPUs (AMD EPYC, Intel Xeon)."]}